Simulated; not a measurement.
{"formula": "Mg2TiTa2O8", "space_group": "C2/c", "property": "band gap", "method": {"name": "HSE06, without phonons or spin–orbit coupling, but for the values that name the coupling", "program": "dft", "known_error": "In our tests on seven magnetic oxides of Ti or V, HSE06's gap was 0.9 to 2.2 eV wider than the measured one."}, "notes": ["HSE06's band edges were sought on its k-mesh, at points where the ground state's bands lie at or near their edges, and where its own levels pointed to a narrower gap. So a place that symmetry doesn't fix is usually taken from those bands, and is only rough.", "HSE06 can hold up moments and open a false gap in a compound that is really a metal, as many with one d electron or a mixed valence are.", "That is with the moments along c, and is only an estimate, since a magnet's band edges may be other states in the two methods.", "Coordinates of k are in the reciprocal axes of the conventional cell.", "The remaining notes are on the crystal's structure and ground state.", "r²SCAN+U can choose the wrong magnetic order, or give one to a crystal that really has none."], "values": {"band_gap_eV": 1.42, "gap_type": "indirect", "valence_top_at": "Γ", "conduction_bottom_at": "near k = (0.04, 0.19, 0.48)", "least_direct_gap_eV": 1.49, "least_direct_gap_at": "near k = (0.32, 0, 0.4)", "band_gap_with_spin_orbit_eV": 1.4, "sizes_of_the_largest_moments_within_atomic_spheres_μB": {"Ti": 1.3}}, "structure": {"cell": {"a": 19.231, "b": 5.983, "c": 5.167, "beta": 90.61}, "sites": [["Mg", "8f", 0.2284, 0.1413, 0.253], ["Ti", "4e", 0, 0.1453, 0.25], ["Ta", "8f", 0.1182, 0.3348, 0.7513], ["O", "8f", 0.061, 0.129, 0.9006], ["O", "8f", 0.0737, 0.3925, 0.4155], ["O", "8f", 0.1878, 0.396, 0.0425], ["O", "8f", 0.192, 0.1458, 0.615]], "relaxed_in": "r²SCAN+U (U = 1.4 eV on Ti)", "starting_structure": "a calculated one from the Alexandria database"}, "ground_state": {"method": "r²SCAN+U", "program": "dft", "energy_above_hull_meV_per_atom": 56, "band_gap_eV": 0.94, "band_gap_with_spin_orbit_eV": 0.92, "magnetic_order": "antiferromagnetic"}, "notes_on_the_results": {"notes": ["The gap with spin–orbit coupling is HSE06's, less the 0.02 eV that the coupling takes from the gap in r²SCAN+U on this structure."]}, "run_times": {"this_property": ["HSE06 single point with band energies, 2 runs (26 atoms, 24 k-points, bands at 4 k-points, spin-polarised): 92 s to 1.8 min each on 16 vCPUs (AMD EPYC).", "PBEsol+U single point, 2 runs (26 atoms, 9 k-points, spin-polarised): 12 to 19 s each on 4 vCPUs (AMD EPYC).", "PBEsol+U search for the lowest filling of the orbitals (26 atoms, 9 k-points, spin-polarised, light settings): 95 s on 4 vCPUs (AMD EPYC).", "Together these used 61 vCPU-minutes."]}}